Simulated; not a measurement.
{"formula": "PbCuAsS3", "space_group": "Pmn2_1", "property": "relaxed structure and ground state", "method": {"name": "r²SCAN-L", "program": "VASP 6.6.1", "in_general": "The crystal is relaxed with density functional theory in VASP, a plane-wave PAW code, using r²SCAN-L, a meta-GGA functional that takes the density's Laplacian in place of the orbitals' kinetic energy, with spin. DFT starts from a learned potential's guess (PET-MAD or PET-OMat) where that lies near the starting structure, and from the starting structure too where the guess goes far. A few collinear magnetic orders are tried wherever a moment survives, and the relaxation keeps the starting symmetry unless such an order lowers it. All this is at 0 K, for perfectly ordered crystals, without zero-point energy, spin–orbit coupling, a Hubbard U or long-range dispersion forces. VASP gives the energies, forces and stresses, and our own optimiser moves the atoms and the cell, with the stress corrected for the finite cutoff. With moments it converges badly in VASP at these settings. In our tests on 16 small magnets a tenth of its runs failed, and only four crystals had a result after four or more hours on 16 CPUs. Four elements that it doesn't take here converged in it to energies that seem too low by over 0.1 eV per atom, and a compound could do the same.", "caveats": ["Spin–orbit coupling, which is left out, may narrow or close this gap. In our tests on 186 insulators with lead, pooled over methods from PBE and r²SCAN to hybrids and G₀W₀, it took 0.3 eV off the gap in the median, and up to 1.4.", "In our tests this functional took one or more elements, which it isn't run on, to energies that seem too low by over 0.1 eV per atom. A compound could do the same."]}, "values": {"volume_Å3_per_atom": 23.22, "density_g_per_cm3": 5.27, "formation_energy_eV_per_atom": -0.4, "band_gap_eV": 0.96, "least_direct_gap_eV": 0.97, "magnetic_order": "none"}, "structure": {"cell": {"a": 7.632, "b": 8.15, "c": 8.96}, "sites": [["Pb", "2a", 0, 0.0493, 0], ["Pb", "2a", 0, 0.4211, 0.3085], ["Cu", "4b", 0.2377, 0.2244, 0.7338], ["As", "2a", 0, 0.0016, 0.4675], ["As", "2a", 0, 0.5659, 0.8834], ["S", "2a", 0, 0.2496, 0.5844], ["S", "2a", 0, 0.7179, 0.1023], ["S", "4b", 0.225, 0.0505, 0.3041], ["S", "4b", 0.2282, 0.394, 0.9416]], "relaxed_in": "r²SCAN-L", "starting_structure": "a measured one from the Crystallography Open Database", "before_relaxation": {"space_group": "Pmn2_1", "cell": {"a": 7.634, "b": 8.076, "c": 8.737}, "sites": [["Pb", "2a", 0, 0.0537, 0], ["Pb", "2a", 0, 0.421, 0.3134], ["Cu", "4b", 0.2411, 0.2257, 0.7348], ["As", "2a", 0, 0.0041, 0.4646], ["As", "2a", 0, 0.5632, 0.8809], ["S", "2a", 0, 0.2515, 0.5863], ["S", "2a", 0, 0.722, 0.0997], ["S", "4b", 0.2247, 0.0587, 0.3013], ["S", "4b", 0.2294, 0.3958, 0.9507]]}}, "measured": ["Measured at an unlisted temperature: a = 7.634 Å, b = 8.076 Å and c = 8.737 Å (Edenharter et al., Zeitschrift für Kristallographie 131, 397, 1970; COD 9008199). The relaxed volume is 3.5% larger. In the measured cell, the relaxed fractional coordinates put every atom within 0.08 Å of its measured place."], "notes_on_the_results": {"notes": ["Relaxed PbCuAsS₃: space group Pmn2_1, 24 atoms in the primitive cell, 23.22 Å³ per atom, 5.27 g/cm³", "Neighbours: Pb1 has 7 S (3 at 2.85, 2 at 3.22 and 2 at 3.35 Å) and 2 Cu at 3.32 Å. Pb2 has 4 S (2 at 2.83, 1 at 2.84 and 1 at 3.04 Å) [PbS₄, all to one side, with angles of 80, 84, 94 and 157°; 2 more S at 3.47 Å]. Cu has 4 S at 2.26 to 2.37 Å and 1 Pb at 3.32 Å [CuS₄ tetrahedron, angles 103 to 113°]. As1 and As2 have 3 S at 2.28 to 2.32 Å [AsS₃ trigonal pyramid]. S1 has 2 Cu at 2.26 Å, 1 As at 2.28 Å and 1 Pb at 2.84 Å. S2 has 1 As at 2.32 Å, 2 Cu at 2.37 Å and 2 Pb at 2.85 and 3.04 Å. S3 and S4 have 1 As at 2.29 to 2.30 Å, 1 Cu at 2.32 to 2.35 Å (As–S–Cu 96 to 102°) and 2 Pb (1 at 2.83 to 2.85 and 1 at 3.22 to 3.35 Å). The shortest Cu–Cu distance is 3.63 Å.", "Formation energy: −0.400 eV per atom, from fcc Pb (space group Fm-3m), fcc Cu (space group Fm-3m), grey As (space group R-3m) and orthorhombic S₈ (space group Fddd).", "Magnetism: no moments survive from a start with parallel spins.", "Band gap (r²SCAN-L): 0.96 eV, indirect, from Γ to a point near k = (0, 0.14, 0). At their nearest, the two edges' k-points lie 0.11 Å⁻¹ apart. The least direct gap is 0.97 eV, at Γ. Spin–orbit coupling, which is left out, may narrow or close this gap. In our tests on 186 insulators with lead, pooled over methods from PBE and r²SCAN to hybrids and G₀W₀, it took 0.3 eV off the gap in the median, and up to 1.4. Here k is in the reciprocal axes of the conventional cell."]}, "run_times": {"this_calculation": ["The learned potential PET-MAD, first guess at the structure, which DFT may not use (24 atoms): 19 s on 4 vCPUs (AMD EPYC).", "VASP, r²SCAN-L single point (24 atoms, 8 k-points, spin-polarised, light settings): 14 min on 4 vCPUs (AMD EPYC).", "VASP, r²SCAN-L single point, 2 runs (24 atoms): 4.6 min (36 k-points) and 17 min (64 k-points) on 16 vCPUs.", "The learned potential PET-OMat, finite-difference Hessian to precondition DFT's relaxation, 2 runs (24 atoms): 11 s each on 4 vCPUs.", "VASP, r²SCAN-L relaxation, 2 runs (24 atoms): 6.8 min (8 k-points, 4 steps) and 16 min (3×3×3 k-mesh, 3 steps) on 16 vCPUs.", "VASP, r²SCAN-L single point with band energies (24 atoms, 36 k-points, bands at 83 k-points): 15 min on 16 vCPUs (Intel Xeon).", "Together these used 17 vCPU-hours."]}}